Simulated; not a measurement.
{"formula": "Rh5Zn4Si", "space_group": "P4/mmm", "property": "electric field gradients and quadrupole couplings", "method": {"name": "r²SCAN", "program": "dft", "known_error": "In our tests on 74 crystals, 83 quadrupole couplings of various elements lay typically 10% from the measured ones, and within 25% four times in five, though small ones can be far off."}, "notes": ["The gradients are for atoms at rest. Vzz is the tensor's principal value of largest size. A coupling is the size of eQVzz/h, for the isotope's tabulated quadrupole moment Q (Stone, IAEA, INDC(NDS)-0833, 2021). A site's number counts its element's sites in the structure's order."], "caution": "Some of these results are doubtful; see the notes after them.", "structure": {"cell": {"a": 2.955, "c": 15.019}, "sites": [["Rh", "1a", 0, 0, 0], ["Rh", "2g", 0, 0, 0.2012], ["Rh", "2g", 0, 0, 0.4086], ["Zn", "2h", 0.5, 0.5, 0.1002], ["Zn", "2h", 0.5, 0.5, 0.298], ["Si", "1d", 0.5, 0.5, 0.5]], "relaxed_in": "r²SCAN", "starting_structure": "a calculated one from the Alexandria database"}, "values": {"sites": {"Rh1": {"Vzz_1e21_V_per_m2": 1.31, "asymmetry": 0.0}, "Rh2": {"Vzz_1e21_V_per_m2": 2.73, "asymmetry": 0.0}, "Rh3": {"Vzz_1e21_V_per_m2": -3.2, "asymmetry": 0.0}, "Zn1": {"Vzz_1e21_V_per_m2": -0.06, "asymmetry": 0.0, "Vzz_axis": "along c", "isotope": "67Zn", "quadrupole_coupling_size_MHz": 0.174, "highest_NQR_line_MHz": 0.052}, "Zn2": {"Vzz_1e21_V_per_m2": 1.12, "asymmetry": 0.0, "Vzz_axis": "along c", "isotope": "67Zn", "quadrupole_coupling_size_MHz": 3.29, "highest_NQR_line_MHz": 0.988}, "Si": {"Vzz_1e21_V_per_m2": -1.0, "asymmetry": 0.0}}}, "ground_state": {"method": "r²SCAN", "program": "dft", "energy_above_hull_meV_per_atom": 49, "magnetic_order": "none"}, "notes_on_the_results": {"notes": ["At Zn1, a coarser mesh of k-points changes the gradient by 30%.", "At Rh1, Rh2, Rh3 and Si, a coarser mesh of k-points may change the gradient by up to a quarter, or by 0.04 × 10²¹ V/m² where it is small."]}, "run_times": {"this_property": ["r²SCAN single point with electric field gradients (10 atoms, 3,136 k-points): 22 s on 16 vCPUs (AMD EPYC).", "r²SCAN single point with electric field gradients (10 atoms, 1,350 k-points): 34 s on 4 vCPUs (AMD EPYC).", "Together these used 8.1 vCPU-minutes."]}}